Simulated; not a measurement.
{"formula": "CoPtGe2", "space_group": "Pmc2_1", "property": "relaxed structure and formation energy", "method": {"name": "r²SCAN", "program": "our DFT code", "known_error": "On alloys and other crystals with few anions or none in our tests, it missed measured formation enthalpies by 0.05 eV per atom and volumes by 1.5% on average. Its competing phases and elements may have used any of our builds. Put on one zero, their energies agreed within 0.13 meV per atom in nine of ten, but about one magnetic run in fifty ended in another state."}, "notes": ["A learned potential took the relaxation's first steps, and DFT finished it. No distortion of lower symmetry was looked for, except any that an order of spins or orbitals brings, so the crystal may be unstable against one.", "The values with spin–orbit coupling rest on a further run, with no atom moved. All the others leave it out. In our tests on six compounds, our DFT code and VASP differed by 0.01 eV per atom on average in the coupling's effect on the formation energy.", "The hull is built from a list of measured and predicted phases of these elements, in the same method. Most of those were relaxed by a learned potential and then loosely by DFT, which in a few left the potential's cell as it was.", "In our tests the cohesive energies of 22 transition metals missed by 0.4 eV per atom on average, and a compound carries its elements' errors in proportion.", "The states at the Fermi level are averaged over about 0.1 eV.", "A label such as Ge1 counts that element's sites, in the structure's order.", "The formation energy is relative to ferromagnetic fcc Co (lower in r²SCAN than its usual form), fcc Pt and diamond Ge.", "r²SCAN puts the magnetic metals Cr, Fe and Co too low in energy beside many of their compounds, so one that has been made can seem unstable, most of all where that element is among its competing phases. In our tests, the formation energies of CoSb, Co₂P, Zr₂Co, HfCo₂, FeGe, FeSi and Cr₃Si lay about 0.1 to 0.2 eV per atom above measured ones, but those of Pt's alloys with Cr or Fe (CrPt₃, FePt, FePt₃ and Fe₃Pt) lay about as far below."], "values": {"formation_energy_eV_per_atom": -0.304, "energy_above_hull_meV_per_atom": 8, "cohesive_energy_eV_per_atom": 4.85, "band_gap_eV": 0.0, "states_at_fermi_level_per_eV_per_atom": 0.17, "unenhanced_sommerfeld_coefficient_mJ_per_K2_per_mol_of_atoms": 0.4, "density_g_per_cm3": 11.38, "volume_Å3_per_atom": 14.57, "magnetic_order": "none", "formation_energy_with_spin_orbit_eV_per_atom": -0.29, "band_gap_with_spin_orbit_eV": 0.0, "states_at_fermi_level_with_spin_orbit_per_eV_per_atom": 0.17, "dimensions_of_bonding": 3, "is_polar": true, "nearest_neighbours_Å": {"Co–Ge": 2.34, "Pt–Ge": 2.44}, "neighbours": {"Co": "6 Ge (2 at 2.34, 2 at 2.37 and 2 at 2.48 Å), 2 Co at 2.75 Å and 2 Pt at 2.99 Å", "Pt": "6 Ge at 2.44 to 2.80 Å, 2 Pt at 2.81 Å and 2 Co at 2.99 Å", "Ge1": "2 Co at 2.37 Å and 4 Pt (2 at 2.54 and 2 at 2.59 Å)", "Ge2": "4 Co (2 at 2.34 and 2 at 2.48 Å) and 2 Pt at 2.44 and 2.80 Å"}, "shortest_distances_of_other_pairs_Å": {"Ge–Ge": 2.89}, "lowest_mixture_of_other_formulas": [{"formula": "CoPt3Ge4", "space_group": "Pm", "share_of_atoms": 0.667, "formation_energy_eV_per_atom": -0.392, "structure_is_by_analogy": true}, {"formula": "CoGe", "space_group": "Pnma", "share_of_atoms": 0.333, "formation_energy_eV_per_atom": -0.104, "structure_is_by_analogy": true}], "energy_above_that_mixture_meV_per_atom": -8}, "structure": {"cell": {"a": 3.525, "b": 6.123, "c": 5.399}, "sites": [["Co", "2a", 0, 0.0432, 0], ["Pt", "2b", 0.5, 0.4375, -0.002], ["Ge", "2a", 0, 0.3095, 0.3177], ["Ge", "2b", 0.5, 0.1406, 0.6963]], "relaxed_in": "r²SCAN", "before_relaxation": {"source": "a guess, made by putting other elements into a structure that a learned potential had relaxed, and scaling its cell", "space_group": "Pmc2_1", "cell": {"a": 3.442, "b": 6.217, "c": 5.475}, "sites": [["Co", "2a", 0, 0.0494, 0], ["Pt", "2b", 0.5, 0.4389, 0.004], ["Ge", "2a", 0, 0.3047, 0.3201], ["Ge", "2b", 0.5, 0.1454, 0.7002]]}}, "notes_on_the_results": {"notes": ["The crystal lies 8 meV per atom above another structure of this formula, one built by analogy with a form of RhPtGe₂, in space group P2_1/m. That structure has a formation energy of −0.311 eV per atom and 14.6 Å³ per atom, and is listed with 8 atoms in its primitive cell. On its own mesh of k-points, that structure's gap is zero in r²SCAN.", "No lower state came from starting with parallel or opposed spins."]}, "run_times": {"relaxation_and_ground_state": ["The learned potential PET-OMat, first guess at the structure, which DFT may not use (8 atoms): 8 s on 4 vCPUs (AMD EPYC).", "Our DFT code, r²SCAN single point, 9 runs (8 atoms): from 11 s (280 k-points, light settings) to 37 s (280 k-points, spin-polarised, light settings) on 4 vCPUs, summing to 3.0 min.", "Our DFT code, r²SCAN single point, 4 runs (16 atoms, spin-polarised, light settings): from 14 s (140 k-points) to 38 s (150 k-points) on 16 vCPUs, summing to 96 s.", "Our DFT code, r²SCAN relaxation (8 atoms, 320 k-points, 8 steps): 16 s on 16 vCPUs (Intel Xeon).", "Our DFT code, r²SCAN single point with band energies (8 atoms, 400 k-points, bands at 315 k-points): 22 s on 16 vCPUs (Intel Xeon).", "Our DFT code, r²SCAN single point with density of states (8 atoms, 192 k-points, 1,536-point k-mesh for the density of states): 13 s on 16 vCPUs (AMD EPYC).", "Our DFT code, r²SCAN+SOC single point with density of states (8 atoms, 192 k-points, 1,536-point k-mesh for the density of states): 45 s on 16 vCPUs (AMD EPYC).", "Together these used 64 vCPU-minutes."]}}